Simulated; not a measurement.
{"formula": "BaSn2S4", "space_group": "Pnma", "property": "effective masses", "method": {"name": "r²SCAN+rVV10 without spin–orbit coupling or phonons, as the bare bands' conductivity masses, averaged over each edge's carriers at 300 K", "program": "The DFT code and BoltzTraP2 26.3.1", "known_error": "In our tests against HSE06 with spin–orbit coupling, r²SCAN's mean masses were 8% off for the electrons of 12 semiconductors and 13% off for the holes of nine, which were mostly too light."}, "notes": ["A carrier's mass is the harmonic mean over directions.", "The distance to the next band is the least at one k-point, among the states within 0.1 eV of the edge.", "Coordinates of k are in the reciprocal axes of the conventional cell.", "The remaining notes are on the crystal's structure and ground state.", "The gap in r²SCAN+rVV10 is typically 20 to 30% too narrow, by our tests."], "values": {"electron_mass_mₑ": 0.85, "electron_masses_by_direction_mₑ": {"along c": 0.53, "along b": 0.81, "along a": 2.4}, "electron_density_of_states_mass_mₑ": 1.9, "effective_density_of_conduction_states_at_300_K_per_cm3": 6.7e+19, "conduction_bottom_at": "near k = (0.18, 0, 0.27)", "distance_to_the_next_conduction_band_eV": 0.0, "hole_mass_mₑ": 1.9, "hole_masses_by_direction_mₑ": {"along a": 1.3, "along c": 2.4, "along b": 2.8}, "hole_density_of_states_mass_mₑ": 1.8, "effective_density_of_valence_states_at_300_K_per_cm3": 5.8e+19, "valence_top_at": "Γ", "distance_to_the_next_valence_band_eV": 0.11}, "structure": {"cell": {"a": 14.942, "b": 8.839, "c": 6.649}, "sites": [["Ba", "4c", 0.2287, 0.25, 0.4689], ["Sn", "4a", 0, 0, 0], ["Sn", "4c", 0.419, 0.25, 0.9047], ["S", "4c", 0.0642, 0.25, 0.7548], ["S", "4c", 0.4219, 0.25, 0.2621], ["S", "8d", 0.1563, 0.5375, 0.2546]], "relaxed_in": "r²SCAN+rVV10", "starting_structure": "a calculated one from the Alexandria database"}, "ground_state": {"method": "r²SCAN+rVV10", "program": "dft", "energy_above_hull_meV_per_atom": 102, "magnetic_order": "none"}, "run_times": {"this_property": ["r²SCAN+rVV10 single point with band energies, 6 runs (28 atoms, 12 k-points): from 17 s (bands at 22 k-points) to 2.1 min (bands at 320 k-points) on 16 vCPUs (AMD EPYC), summing to 7.7 min.", "r²SCAN+rVV10 single point with band energies (28 atoms, 12 k-points, bands at 2 k-points): 21 s on 4 vCPUs (AMD EPYC).", "BoltzTraP2, band interpolation and Boltzmann transport (28 atoms, 8 bands, 468 irreducible k-points): 8 s on 4 vCPUs (AMD EPYC).", "Together these used 2.1 vCPU-hours."]}}